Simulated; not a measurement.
{"formula": "HfZrAuZn", "space_group": "Amm2", "property": "electric field gradients and quadrupole couplings", "method": {"name": "r²SCAN", "program": "dft", "known_error": "These runs use's own PAW data, which differ from the ground state's."}, "notes": ["The gradients are for atoms at rest. Vzz is the tensor's principal value of largest size. A coupling is the size of eQVzz/h, for the isotope's tabulated quadrupole moment Q (Stone, IAEA, INDC(NDS)-0833, 2021).", "Spin–orbit coupling is left out, which can move the gradients at and beside Hf and Au. In our tests it moved some heavy elements' by next to nothing, and Bi's in Bi₂Se₃ by over half."], "caution": "Some of these results are doubtful; see the notes after them.", "structure": {"cell": {"a": 4.214, "b": 3.371, "c": 10.828}, "sites": [["Hf", "2a", 0, 0, 0], ["Zr", "2b", 0.5, 0, 0.3204], ["Au", "2b", 0.5, 0, 0.5905], ["Zn", "2a", 0, 0, 0.7381]], "relaxed_in": "r²SCAN", "starting_structure": "a calculated one from the Alexandria database"}, "values": {"sites": {"Hf": {"Vzz_1e21_V_per_m2": -10.9, "asymmetry": 0.55, "isotope": "177Hf", "quadrupole_coupling_size_MHz": 886, "highest_NQR_line_MHz": 184}, "Zr": {"Vzz_1e21_V_per_m2": -5.97, "asymmetry": 0.41, "isotope": "91Zr", "quadrupole_coupling_size_MHz": 25.4, "highest_NQR_line_MHz": 7.39}, "Au": {"Vzz_1e21_V_per_m2": 38.0, "asymmetry": 0.06, "Vzz_axis": "along b", "isotope": "197Au", "quadrupole_coupling_size_MHz": 502, "highest_NQR_line_MHz": 251}, "Zn": {"Vzz_1e21_V_per_m2": 6.68, "asymmetry": 0.04, "isotope": "67Zn", "quadrupole_coupling_size_MHz": 19.7, "highest_NQR_line_MHz": 5.91}}}, "ground_state": {"method": "r²SCAN", "program": "dft", "energy_above_hull_meV_per_atom": 71, "magnetic_order": "none"}, "notes_on_the_results": {"notes": ["By Löwdin's projections in the DFT code, Au's d orbitals hold 9.50 electrons, and dxy + dx²−y² − (dxz + dyz)/2 − dz² is −0.04, with z along the axis of Vzz. These counts move charge from anions to cations, so they compare only between sites with like neighbours, and to about 0.03 electron. A positive imbalance makes Vzz more positive, but uneven p orbitals, which aren't counted, often outweigh it.", "The gradient at Au is less sure than the known error says. Those of linear gold(I) were 11 to 38% too small, and those of square-planar gold(III) up to 1.9 mm/s off, most of all where the measured one is near zero.", "At Hf, Zr and Zn, a coarser mesh of k-points may change the gradient by up to a quarter, or by 0.04 × 10²¹ V/m² where it is small."]}, "run_times": {"this_property": ["r²SCAN single point with electric field gradients (4 atoms, 13,068 k-points): 98 s on 16 vCPUs (Intel Xeon).", "r²SCAN single point with electric field gradients on a coarser k-mesh as a check (4 atoms, 4,992 k-points): 2.2 min on 4 vCPUs (Intel Xeon).", "r²SCAN single point (4 atoms, 3,000 k-points): 59 s on 4 vCPUs (AMD EPYC).", "Together these used 39 vCPU-minutes."]}}